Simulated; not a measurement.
{"material": "HfO2 with Gd on 12.5% of the cation sites and Nb on 12.5% of the cation sites, stress-free", "wanted": "its permittivity, stiffness and piezoelectric constants", "series": ["Fluorite oxides with 4 Gd on cation sites and 4 Nb on cation sites, in a cell of 32 formula units, stress-free: the host changes", "HfO2 with 4 X on cation sites and 4 Nb on cation sites, in a cell of 32 formula units, stress-free: the element X changes", "HfO2 with n Gd on cation sites and n Nb on cation sites, in a cell of 32 formula units, stress-free: the number n changes"], "method": "Plane-wave PAW DFT in our DFT code, at 0 K, in a neutral periodic cell of 32 formula units, Hf24Gd4Nb4O64, with a smooth cutoff centred at 570 eV (510 in HSE06). Structures were searched with the learned potential PET-MAD, and relaxed on the forces of r²SCAN+rVV10. The cations are in one fixed quasi-random arrangement. The search for the tetragonal phase leans against forms in which Hf and Zr lose their eighth bond, so such a form can lie lower. The cell's edges are relaxed and its angles held, but for the monoclinic one. The 4f shell of Gd is held in the core. Values in r²SCAN, PBEsol, LDA and HSE06 are each relaxed again in that functional, on its own lattice. Gaps are between the last filled and the first empty level on four k-points that include Γ, after a search for lower electronic states. Optical permittivities and Born charges are by perturbation theory, on k-points that our DFT code refines. The ions' harmonic response, the stiffness and the Berry phases are by finite differences on the k-point (¼, ¼, ¼), and in HSE06 on those four points.", "definitions": "Permittivities are relative and at fixed strain, stiffnesses are at fixed field, and piezoelectric constants are the proper ones. All are those of one domain, with no part from moving walls, hopping defects or a change of phase. Axes 1, 2 and 3 are x, y and z, which lie along or near each cell's a, b and c. In the polar phase a is the long axis, and c points along the polarisation as counted from the fluorite structure. The tetragonal phase has a cell like the fluorite's, and its fourfold axis is that of its largest shift, which is usually a. d33f is along c, with the plane across it clamped. A mean is a third of the trace. The effective polar frequency is that at which one vibration with all the Born charges' strength would give the ions' part of the permittivity. The shifts are means along axis 3, for a field or a strain along it, and linearity is tested only there. Coordinations are Hoppe's effective ones.", "known_errors": ["Mean errors of r²SCAN+rVV10 against measurements at room temperature, with marks that were set beforehand: monoclinic and polar fluorites' static permittivity, 17% on 4 values (mark 25%); bulk yttria-stabilised zirconia's static permittivity, 21% on 4 values (mark 20%) and 44% on 1 change with doping, which misses; doped tetragonal and cubic films' static permittivity, 41% on 6 values (mark 25%), which misses; yttria-stabilised zirconia's optical permittivity, 9% on 1 value (mark 10%).", "For HfO2 and its alloys alone, the sizes were off by these amounts: static permittivity −31 to +145% (8 values).", "For ZrO2 and its alloys alone, the sizes were off by these amounts: static permittivity −11 to +27% (6 values); optical permittivity +9% (1 value).", "Laboratories differ by up to about half on these permittivities. Stiffnesses, piezoelectric constants, strained films and uncompensated vacancies weren't checked against measurements.", "Against denser k-meshes, in one or two doped cells, the semilocal permittivities, stiffnesses and e33 moved by 0.2% at most, and the shears' e by under 2%, but the one k-point splits tetragonal HfO2's two equal principal values by up to 6%.", "In 16 polar cells VASP, along our DFT code's patterns of shifts, differed on average by 2.9% in the ions' part of ε33, 3.7% in e33 and 0.6% in C33.", "In 3 doped hafnias, the standard deviation between two or three quasi-random arrangements was 0 to 2% in the monoclinic phase's mean static permittivity, 1 to 5% in the polar one's, 18 to 39% in the tetragonal one's and 7 to 43% in e33.", "In 5 doped zirconias, the standard deviation between two or three quasi-random arrangements was 0 to 1% in the monoclinic phase's mean static permittivity, 1 to 10% in the polar one's, 2 to 7% in the tetragonal one's and 3 to 32% in e33."], "doubts": ["Some of these results are doubtful; see the notes after them."], "phases": {"polar orthorhombic (Pca2₁)": {"mean_static_permittivity": {"r²SCAN+rVV10": 24.3, "r²SCAN": 25.5, "PBEsol": 25.7, "LDA": 23.9, "HSE06": 25.4}, "static_permittivity_11_22_33": {"r²SCAN+rVV10": [21.0, 26.5, 25.3], "r²SCAN": [21.5, 28.0, 27.0], "PBEsol": [22.4, 28.6, 26.1], "LDA": [21.1, 26.6, 24.0], "HSE06": [20.8, 27.4, 27.9]}, "mean_optical_permittivity": {"r²SCAN+rVV10": 4.92, "r²SCAN": 4.88, "PBEsol": 5.35, "LDA": 5.37, "HSE06": 4.54}, "e33_C_per_m2": {"r²SCAN+rVV10": -1.84, "r²SCAN": -1.8, "PBEsol": -1.7, "LDA": -1.81, "HSE06": -2.02}, "e31_C_per_m2": {"r²SCAN+rVV10": -2.16, "r²SCAN": -2.7, "PBEsol": -2.02, "LDA": -1.56, "HSE06": -3.23}, "e32_C_per_m2": {"r²SCAN+rVV10": -1.78, "r²SCAN": -1.91, "PBEsol": -1.66, "LDA": -1.53, "HSE06": -2.08}, "e15_C_per_m2": {"r²SCAN+rVV10": -0.32, "r²SCAN": -0.42, "PBEsol": -0.31, "LDA": -0.2, "HSE06": -0.53}, "e24_C_per_m2": {"r²SCAN+rVV10": 0.8, "r²SCAN": 0.78, "PBEsol": 0.83, "LDA": 0.85, "HSE06": 0.64}, "d33_pm_per_V": {"r²SCAN+rVV10": -3.2, "r²SCAN": -2.6, "PBEsol": -2.9, "LDA": -3.6, "HSE06": -3.2}, "d31_pm_per_V": {"r²SCAN+rVV10": -4.6, "r²SCAN": -7.8, "PBEsol": -4.4, "LDA": -2.1, "HSE06": -12.7}, "d32_pm_per_V": {"r²SCAN+rVV10": -2.0, "r²SCAN": -2.0, "PBEsol": -2.0, "LDA": -1.8, "HSE06": -1.9}, "d15_pm_per_V": {"r²SCAN+rVV10": -3.6, "r²SCAN": -5.5, "PBEsol": -3.8, "LDA": -2.2, "HSE06": -8.0}, "d24_pm_per_V": {"r²SCAN+rVV10": 9.1, "r²SCAN": 9.3, "PBEsol": 10.3, "LDA": 9.8, "HSE06": 7.8}, "d33f_pm_per_V": {"r²SCAN+rVV10": -5.12, "r²SCAN": -4.98, "PBEsol": -4.85, "LDA": -5.02, "HSE06": -5.7}, "C11_C22_C33_GPa": {"r²SCAN+rVV10": [343, 382, 360], "r²SCAN": [300, 375, 363], "PBEsol": [334, 368, 349], "LDA": [383, 391, 360], "HSE06": [255, 372, 364]}, "C23_C13_C12_GPa": {"r²SCAN+rVV10": [123, 100, 134], "r²SCAN": [120, 84, 113], "PBEsol": [123, 102, 133], "LDA": [133, 122, 159], "HSE06": [113, 63, 92]}, "C44_C55_C66_GPa": {"r²SCAN+rVV10": [88, 84, 126], "r²SCAN": [85, 74, 117], "PBEsol": [82, 79, 119], "LDA": [87, 90, 131], "HSE06": [86, 65, 112]}, "Hill_bulk_and_shear_moduli_GPa": {"r²SCAN+rVV10": [199, 106], "r²SCAN": [183, 101], "PBEsol": [195, 100], "LDA": [217, 108], "HSE06": [161, 96]}, "gap_eV": {"r²SCAN+rVV10": 3.45, "r²SCAN": 3.48, "PBEsol": 3.04, "LDA": 3.03, "HSE06": 4.7}, "lattice_constants_A": {"r²SCAN+rVV10": [5.261, 5.054, 5.08], "r²SCAN": [5.282, 5.067, 5.097], "PBEsol": [5.255, 5.051, 5.076], "LDA": [5.205, 5.011, 5.031], "HSE06": [5.285, 5.068, 5.099]}, "what_explains_them_in_r²SCAN+rVV10": {"volume_per_cation_site_A3": 33.77, "density_g_per_cm3": 9.693, "by_element": {"Gd": {"coordination": 6.7, "bond_A": 2.283, "bader_charge_e": 2.2, "mean_born_charge_e": 4.05, "shift_against_O_pm_per_MV_per_cm": 0.97, "shift_against_O_pm_per_percent_of_strain": -1.99}, "Hf": {"coordination": 6.7, "bond_A": 2.133, "bader_charge_e": 2.73, "mean_born_charge_e": 5.26, "shift_against_O_pm_per_MV_per_cm": 0.83, "shift_against_O_pm_per_percent_of_strain": -1.21}, "Nb": {"coordination": 6.2, "bond_A": 2.035, "bader_charge_e": 2.87, "mean_born_charge_e": 6.2, "shift_against_O_pm_per_MV_per_cm": 0.89, "shift_against_O_pm_per_percent_of_strain": -1.34}, "O": {"coordination": 3.3, "bond_A": 2.127, "bader_charge_e": -1.34, "mean_born_charge_e": -2.61}}, "largest_shear_stress_that_the_held_shape_leaves_GPa": 0.3, "anions'_mean_polar_shift_A": 0.286, "effective_polar_frequency_per_cm": 290, "ions'_part_of_the_permittivity_33": {"linear": 20.5, "between fields of ±1 MV/cm": 20.5}, "with_the_ions_clamped": {"e33_C_per_m2": 0.63, "C33_GPa": 436}, "ions'_part_of_e33_C_per_m2": {"linear": -2.47, "between strains of ±0.5%": -2.48}}}, "tetragonal (P4₂/nmc)": {"mean_static_permittivity": {"r²SCAN+rVV10": 37.5, "r²SCAN": 39.3, "PBEsol": 40.7, "LDA": 35.3, "HSE06": 36.9}, "static_permittivity's_principal_values": {"r²SCAN+rVV10": [22.1, 40.8, 49.5], "r²SCAN": [21.8, 45.0, 51.2], "PBEsol": [24.0, 43.4, 54.6], "LDA": [24.4, 37.8, 43.8], "HSE06": [22.6, 40.4, 47.6]}, "mean_optical_permittivity": {"r²SCAN+rVV10": 4.85, "r²SCAN": 4.82, "PBEsol": 5.28, "LDA": 5.33, "HSE06": 4.51}, "Hill_bulk_and_shear_moduli_GPa": {"r²SCAN+rVV10": [203, 61]}, "gap_eV": {"r²SCAN+rVV10": 3.66, "r²SCAN": 3.68, "PBEsol": 3.24, "LDA": 3.2, "HSE06": 4.92}, "lattice_constants_A": {"r²SCAN+rVV10": [5.111, 5.184, 5.096], "r²SCAN": [5.122, 5.211, 5.108], "PBEsol": [5.107, 5.173, 5.091], "LDA": [5.064, 5.112, 5.049], "HSE06": [5.123, 5.198, 5.108]}, "share_of_Hf_and_Zr_with_eight_bonds_of_those_that_vacancies_allow": {"r²SCAN+rVV10": 0.75, "r²SCAN": 0.71, "PBEsol": 0.75, "LDA": 0.79, "HSE06": 0.71}, "what_explains_them_in_r²SCAN+rVV10": {"volume_per_cation_site_A3": 33.76, "density_g_per_cm3": 9.698, "by_element": {"Gd": {"coordination": 7.8, "bond_A": 2.344, "bader_charge_e": 2.23, "mean_born_charge_e": 4.09, "shift_against_O_pm_per_MV_per_cm": 2.3}, "Hf": {"coordination": 6.7, "bond_A": 2.14, "bader_charge_e": 2.74, "mean_born_charge_e": 5.31, "shift_against_O_pm_per_MV_per_cm": 1.65}, "Nb": {"coordination": 4.3, "bond_A": 1.917, "bader_charge_e": 2.84, "mean_born_charge_e": 5.93, "shift_against_O_pm_per_MV_per_cm": 2.27}, "O": {"coordination": 3.1, "bond_A": 2.123, "bader_charge_e": -1.34, "mean_born_charge_e": -2.62}}, "largest_shear_stress_that_the_held_shape_leaves_GPa": 0.6, "anions'_mean_tetragonal_shift_along_a_b_c_A": [0.12, 0.24, 0.08], "effective_polar_frequency_per_cm": 221, "ions'_part_of_the_permittivity_33": {"linear": 44.5, "between fields of ±1 MV/cm": 43.7}}}, "monoclinic (P2₁/c)": {"mean_static_permittivity": {"r²SCAN+rVV10": 19.6, "r²SCAN": 20.0, "PBEsol": 20.5, "LDA": 19.4, "HSE06": 19.3}, "static_permittivity's_principal_values": {"r²SCAN+rVV10": [15.6, 20.5, 22.6], "r²SCAN": [16.0, 20.8, 23.1], "PBEsol": [16.4, 21.2, 23.8], "LDA": [15.5, 20.2, 22.5], "HSE06": [15.8, 19.8, 22.3]}, "mean_optical_permittivity": {"r²SCAN+rVV10": 4.79, "r²SCAN": 4.74, "PBEsol": 5.18, "LDA": 5.22, "HSE06": 4.4}, "Hill_bulk_and_shear_moduli_GPa": {"r²SCAN+rVV10": [159, 93]}, "gap_eV": {"r²SCAN+rVV10": 3.28, "r²SCAN": 3.25, "PBEsol": 2.84, "LDA": 2.86, "HSE06": 4.44}, "lattice_constants_A": {"r²SCAN+rVV10": [5.269, 5.114, 5.228], "r²SCAN": [5.322, 5.143, 5.221], "PBEsol": [5.29, 5.123, 5.213], "LDA": [5.224, 5.072, 5.18], "HSE06": [5.34, 5.156, 5.204]}, "what_explains_them_in_r²SCAN+rVV10": {"angles_deg": [90.0, 90.0, 99.0], "volume_per_cation_site_A3": 34.77, "density_g_per_cm3": 9.413, "by_element": {"Gd": {"coordination": 6.7, "bond_A": 2.271, "bader_charge_e": 2.19, "mean_born_charge_e": 3.98, "shift_against_O_pm_per_MV_per_cm": 0.48}, "Hf": {"coordination": 6.7, "bond_A": 2.13, "bader_charge_e": 2.72, "mean_born_charge_e": 5.21, "shift_against_O_pm_per_MV_per_cm": 0.56}, "Nb": {"coordination": 6.3, "bond_A": 2.041, "bader_charge_e": 2.87, "mean_born_charge_e": 6.2, "shift_against_O_pm_per_MV_per_cm": 0.59}, "O": {"coordination": 3.3, "bond_A": 2.128, "bader_charge_e": -1.34, "mean_born_charge_e": -2.59}}, "largest_shear_stress_that_the_held_shape_leaves_GPa": 0.9, "effective_polar_frequency_per_cm": 329, "ions'_part_of_the_permittivity_33": {"linear": 15.6, "between fields of ±1 MV/cm": 15.6}}}}, "changes": {"from": "HfO2, stress-free", "the polar phase's mean static permittivity": {"r²SCAN+rVV10": 3.4, "r²SCAN": 3.9, "PBEsol": 3.4, "LDA": 2.8, "HSE06": 4.6, "methods_agree_on_the_sign": "yes"}, "the polar phase's e33, in C/m²": {"r²SCAN+rVV10": -0.44, "r²SCAN": -0.53, "PBEsol": -0.36, "LDA": -0.34, "HSE06": -0.72, "methods_agree_on_the_sign": "yes"}, "the polar phase's d33 with its plane clamped, in pm/V": {"r²SCAN+rVV10": -1.7, "r²SCAN": -1.88, "PBEsol": -1.43, "LDA": -1.38, "HSE06": -2.59, "methods_agree_on_the_sign": "yes"}, "the tetragonal phase's mean static permittivity": {"r²SCAN+rVV10": -42.1, "r²SCAN": -82.8, "PBEsol": -44.7, "LDA": -20.9, "HSE06": -44.4, "methods_agree_on_the_sign": "yes"}, "the monoclinic phase's mean static permittivity": {"r²SCAN+rVV10": 2.3, "r²SCAN": 2.4, "PBEsol": 2.3, "LDA": 1.9, "HSE06": 2.3, "methods_agree_on_the_sign": "yes"}}, "r²SCAN+rVV10_structure_of_the_polar_phase": {"cell_A": [[10.522, 0.0, 0.0], [0.0, 10.108, 0.0], [0.0, 0.0, 10.161]], "fractional_positions": {"Gd": "0.9894 0.9948 0.9965; 0.5114 0.7582 0.7482; 0.4855 0.4952 0.4986; 0.2399 0.2536 0.0046", "Hf": "0.9814 0.9934 0.4986; 0.0118 0.7572 0.7459; 0.0118 0.7584 0.2475; 0.9860 0.4924 0.9994; 0.9829 0.4939 0.5000; 0.0166 0.2589 0.7463; 0.0162 0.2595 0.2540; 0.7640 0.9913 0.7514; 0.7656 0.9909 0.2489; 0.7363 0.7618 0.0026; 0.7329 0.7639 0.4987; 0.7681 0.4914 0.2440; 0.7330 0.2570 0.9982; 0.7355 0.2571 0.4979; 0.4822 0.9850 0.0021; 0.4847 0.9935 0.5027; 0.5185 0.7596 0.2510; 0.4862 0.4920 0.0008; 0.5140 0.2576 0.7493; 0.2634 0.9900 0.7494; 0.2641 0.9881 0.2517; 0.2352 0.7553 0.0013; 0.2319 0.7631 0.5033; 0.2325 0.2597 0.5016", "Nb": "0.7683 0.4900 0.7511; 0.5191 0.2550 0.2484; 0.2661 0.4884 0.7552; 0.2655 0.4934 0.2505", "O": "0.8636 0.8446 0.8669; 0.8816 0.8577 0.6228; 0.8669 0.8576 0.3739; 0.8748 0.8479 0.1292; 0.9343 0.5825 0.8114; 0.8126 0.5907 0.5783; 0.9329 0.5915 0.3216; 0.8186 0.5891 0.0671; 0.8606 0.3602 0.8715; 0.8855 0.3584 0.6235; 0.8631 0.3597 0.3750; 0.8862 0.3578 0.1234; 0.9223 0.0976 0.8064; 0.8144 0.0915 0.5644; 0.9300 0.0920 0.3211; 0.8032 0.0921 0.0740; 0.6252 0.8976 0.8810; 0.6347 0.9103 0.6199; 0.6168 0.8990 0.3730; 0.6295 0.8941 0.1273; 0.6927 0.6409 0.8211; 0.5671 0.6821 0.5493; 0.6836 0.6572 0.3162; 0.5685 0.6598 0.0649; 0.6158 0.3953 0.8723; 0.6461 0.3936 0.6301; 0.6137 0.3821 0.3617; 0.6376 0.3919 0.1212; 0.6764 0.1589 0.8231; 0.5635 0.1679 0.5671; 0.6801 0.1601 0.3157; 0.5588 0.1640 0.0780; 0.3608 0.8628 0.8814; 0.3728 0.8647 0.6195; 0.3674 0.8590 0.3744; 0.3859 0.8419 0.1251; 0.4219 0.5810 0.8273; 0.3077 0.5986 0.5907; 0.4238 0.5915 0.3007; 0.3108 0.5804 0.0709; 0.3689 0.3605 0.8677; 0.3737 0.3517 0.6291; 0.3552 0.3568 0.3651; 0.3973 0.3606 0.1336; 0.4281 0.0944 0.8261; 0.3171 0.0937 0.5688; 0.4374 0.1028 0.3208; 0.3210 0.0714 0.0808; 0.1224 0.8769 0.8665; 0.1284 0.8975 0.6224; 0.1134 0.8878 0.3751; 0.1413 0.8831 0.1313; 0.1821 0.6442 0.8188; 0.0626 0.6641 0.5644; 0.1853 0.6491 0.3190; 0.0623 0.6631 0.0647; 0.1156 0.3973 0.8708; 0.1355 0.4004 0.6276; 0.1167 0.3967 0.3792; 0.1336 0.4130 0.1362; 0.1699 0.1491 0.8140; 0.0636 0.1661 0.5646; 0.1829 0.1558 0.3236; 0.0611 0.1724 0.0853"}}, "notes_on_the_results": {"doubts": ["In every method the tetragonal cell has distorted with the cell's own period, and only 71 to 79% of the Hf and Zr that could have eight bonds keep them. That can halve its permittivity."]}, "run_times": ["one phase's search with PET-MAD, and its r²SCAN+rVV10 relaxations in our DFT code, 6 runs (96 atoms): 286 to 444 s each on 8 vCPUs (AMD EPYC).", "r²SCAN+rVV10 relaxations and responses to fields and strains, for 3 phases, in our DFT code (96 atoms): 5,323 s on 16 vCPUs (AMD EPYC).", "the phases relaxed again in r²SCAN, in our DFT code, with steps from PET-MAD (96 atoms): 320 s on 8 vCPUs (AMD EPYC).", "r²SCAN relaxations and responses to fields and strains, for 3 phases, in our DFT code (96 atoms): 3,269 s on 16 vCPUs (AMD EPYC).", "the phases relaxed again in PBEsol, in our DFT code, with steps from PET-MAD (96 atoms): 197 s on 8 vCPUs (AMD EPYC).", "PBEsol relaxations and responses to fields and strains, for 3 phases, in our DFT code (96 atoms): 2,094 s on 16 vCPUs (AMD EPYC).", "the phases relaxed again in LDA, in our DFT code, with steps from PET-MAD (96 atoms): 240 s on 8 vCPUs (AMD EPYC).", "LDA relaxations and responses to fields and strains, for 3 phases, in our DFT code (96 atoms): 1,893 s on 16 vCPUs (AMD EPYC).", "HSE06 relaxations and responses to fields and strains, for 3 phases, in our DFT code (96 atoms): 599 s on one H200."]}